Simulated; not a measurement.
{"formula": "Rb2Cu2TiS4", "space_group": "P4_2/mcm", "property": "point defect", "of": {"defect": "Nb on Ti's site"}, "method": {"name": "HSE06 supercell at one k-point, with the atoms held where r²SCAN left them after a search in PBEsol, and corrected for its size", "program": "VASP 6.6.1, with our DFT code for the band gap and the permittivities, and pydefect 0.10.1 for the correction"}, "notes": ["Charges from +1 to −1 were calculated, in a supercell of 72 atoms whose images lie 11.2 Å apart. There, at one mean-value k-point, away from Γ, VASP relaxed seven defect structures with PBEsol, and then, with r²SCAN, the best at each charge that the defect held. A relaxation stops, often at its first step in the second functional, once it is predicted to gain under 4 meV more in the first or 8 meV in the second, and that gain is counted. One that runs out of steps may have up to 50 meV left. The size correction (after Kumagai and Oba) uses a static permittivity of 7.1 to 8.1 by axis.", "Only the nearest neighbours are listed, so longer bonds may be left out.", "The remaining notes are on the crystal's structure and ground state.", "r²SCAN puts Cu's and Ag's filled d levels too high, so such a compound's gap is typically 0.6 to 1.1 eV too narrow, and can close."], "caution": "Some of these results are doubtful; see the notes after them.", "values": {"host_band_gap_eV": 2.64, "stable_charges": [1, 0], "further_charges_may_be_stable": true, "transition_levels": [{"charges": "+1/0", "above_valence_band_eV": 1.81, "below_conduction_band_eV": 0.83}]}, "structure": {"cell": {"a": 5.591, "c": 13.294}, "sites": [["Rb", "4i", 0.2611, 0.2611, 0], ["Cu", "4e", 0, 0.5, 0.25], ["Ti", "2b", 0, 0, 0.25], ["S", "8o", 0.2387, 0.2387, 0.3454]], "relaxed_in": "r²SCAN", "starting_structure": "a measured one from the Crystallography Open Database"}, "ground_state": {"method": "r²SCAN", "program": "our DFT code", "energy_above_hull_meV_per_atom": 0, "magnetic_order": "none"}, "notes_on_the_results": {"notes": ["VASP then ran HSE06 on three of the defect's structures and on the perfect cell, with the atoms held. Those are the states that were stable in r²SCAN or might become so, with any other spin that lay lowest in PBEsol but that neither of the two could hold, and the hybrid hasn't tested any other charge. The valence-band top is the perfect cell's highest level, moved by r²SCAN's step from its k-point to the true top, and the gap of 2.6 eV is HSE06's by our DFT code.", "As the Fermi level rises through the gap, the defect's charge goes from +1 to 0. (+1/0) lies 1.81 eV above the valence-band top and 0.83 eV below the conduction-band bottom. No negative state was found to be stable in the gap (but no starting structure put a second electron into the first one's distortion).", "Counting from the valence-band top, the study from r²SCAN's energies, in the same gap, has (+1/0) at 1.61 eV. That study's energy at a charge of 0 isn't plain r²SCAN's, whose self-interaction tends to spread a carrier. The trapped electron's energy is taken from its orbital, as calculated in the same structure without that carrier. Not all of that study's levels are settled.", "At a charge of +1, it has 4 S at 2.31 Å and 4 Cu at 2.81 Å, where Ti had 4 S at 2.27 Å and 4 Cu at 2.80 Å. At a charge of 0, with one unpaired electron and 88% of the atoms' spin on one Nb, it has 4 S at 2.36 Å and 4 Cu at 2.83 Å, where Ti had 4 S at 2.27 Å and 4 Cu at 2.80 Å.", "With self-interaction taken out, the study in r²SCAN traps an electron 1.02 eV from the conduction-band bottom, at a charge of 0. Methods can differ by half an eV or more on such a carrier, even on one structure.", "Where Nb has a partly filled d or f shell, its levels are less sure, since its structures and spins come from semilocal functionals, and a hybrid too can misplace such a shell. At a charge of −1 the extra electrons spread widely from each of the search's usual starting structures that settled in PBEsol, whose conduction band lies too low. So two distorted starting structures were relaxed again at a k-point where that band lies 0.16 eV higher. None gave a settled structure with those electrons localised in the gap. A DX centre isn't ruled out.", "HSE06 often makes so wide a gap too narrow, by a few tenths of an eV or, in the widest, by over 2 eV, so levels may lie further from one edge or both than is given, and one just inside the true gap may be missed."], "on_the_method": {"known_error": "Twenty donors' levels were 0.13 eV from measured ones on average, but the eight deeper than 0.1 eV were 0.3 off and the worst 1.2."}}, "run_times": {"this_property": ["Our DFT code, r²SCAN single point (18 atoms, 32 k-points): 9 s on 4 vCPUs (AMD EPYC).", "Our DFT code, HSE06 single point with band energies (18 atoms, 32 k-points, bands at 1 k-point): 68 s on 16 vCPUs (Intel Xeon).", "Our DFT code, r²SCAN single point with band energies (18 atoms, 64 k-points, bands at 4 k-points): 28 s on 4 vCPUs (Intel Xeon).", "Our DFT code, r²SCAN DFPT Γ-point phonons, permittivity and Born charges with their ground state (18 atoms, 32 k-points, further k-points of its own for the field's response): 53 s on 16 vCPUs (Intel Xeon).", "pydefect, finite-size charge corrections, 14 runs: 2 to 3 s each on 4 vCPUs (AMD EPYC), summing to 30 s.", "Its runs, timed or not, include those on the perfect crystal, and the semilocal search for the defect's structures."]}}